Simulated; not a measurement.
{"formula": "Hf3Ru4Ga", "space_group": "R-3m", "property": "relaxed structure and formation energy", "method": {"name": "r²SCAN", "program": "dft", "known_error": "On alloys and other crystals with few anions or none in our tests, it missed measured formation enthalpies by 0.05 eV per atom and volumes by 1.5% on average. Its competing phases and elements may have used any of our builds. Put on one zero, their energies agreed within 0.13 meV per atom in nine of ten, but about one magnetic run in fifty ended in another state."}, "notes": ["A learned potential took the relaxation's first steps, and DFT finished it. No distortion of lower symmetry was looked for, except any that an order of spins or orbitals brings, so the crystal may be unstable against one.", "The values with spin–orbit coupling rest on a further run, with no atom moved. All the others leave it out.", "The hull is built from a list of measured and predicted phases of these elements, in the same method. Most of those were relaxed by a learned potential and then loosely by DFT, which in a few left the potential's cell as it was.", "In our tests the cohesive energies of 22 transition metals missed by 0.4 eV per atom on average, and a compound carries its elements' errors in proportion.", "The states at the Fermi level are averaged over about 0.1 eV.", "A label such as Hf1 counts that element's sites, in the structure's order.", "The formation energy is relative to hcp Hf, hcp Ru and α-Ga."], "structure": {"cell": {"a": 4.499, "c": 21.899}, "sites": [["Hf", "3a", 0, 0, 0], ["Hf", "6c", 0, 0, 0.2449], ["Ru", "6c", 0, 0, 0.1237], ["Ru", "6c", 0, 0, 0.3757], ["Ga", "3b", 0, 0, 0.5]], "relaxed_in": "r²SCAN", "before_relaxation": {"source": "a guess, made by putting other elements into another crystal's structure, and relaxing or resizing it with learned potentials", "space_group": "R-3m", "cell": {"a": 4.496, "c": 21.973}, "sites": [["Hf", "3a", 0, 0, 0], ["Hf", "6c", 0, 0, 0.2452], ["Ru", "6c", 0, 0, 0.1252], ["Ru", "6c", 0, 0, 0.3759], ["Ga", "3b", 0, 0, 0.5]]}}, "values": {"formation_energy_eV_per_atom": -0.774, "energy_above_hull_meV_per_atom": 0, "cohesive_energy_eV_per_atom": 6.66, "band_gap_eV": 0.0, "states_at_fermi_level_per_eV_per_atom": 0.43, "unenhanced_sommerfeld_coefficient_mJ_per_K2_per_mol_of_atoms": 1.02, "density_g_per_cm3": 13.1, "volume_Å3_per_atom": 15.99, "magnetic_order": "none", "formation_energy_with_spin_orbit_eV_per_atom": -0.78, "band_gap_with_spin_orbit_eV": 0.0, "states_at_fermi_level_with_spin_orbit_per_eV_per_atom": 0.44, "dimensions_of_bonding": 3, "is_polar": false, "nearest_neighbours_Å": {"Hf–Ru": 2.66, "Ru–Ga": 2.72}, "neighbours": {"Hf1": "8 Ru (2 at 2.71 and 6 at 2.76 Å) and 6 Hf at 3.24 Å", "Hf2": "8 Ru at 2.66 to 2.86 Å, 3 Ga at 3.11 Å and 3 Hf at 3.24 Å", "Ru1": "5 Hf (1 at 2.66 and 4 at 2.71 Å), 3 Ga at 2.76 Å and 6 Ru (3 at 3.15 and 3 at 3.21 Å)", "Ru2": "1 Ga at 2.72 Å, 7 Hf (3 at 2.76, 3 at 2.79 and 1 at 2.86 Å) and 6 Ru (3 at 3.15 and 3 at 3.19 Å)", "Ga": "8 Ru (2 at 2.72 and 6 at 2.76 Å) and 6 Hf at 3.11 Å"}, "lowest_mixture_of_other_formulas": [{"formula": "Hf5Ru6Ga", "space_group": "Immm", "share_of_atoms": 0.833, "formation_energy_eV_per_atom": -0.809, "structure_is_by_analogy": true}, {"formula": "HfRu3Ga2", "space_group": "P-3m1", "share_of_atoms": 0.167, "formation_energy_eV_per_atom": -0.582, "structure_is_from": "Alexandria"}], "energy_above_that_mixture_meV_per_atom": -3}, "notes_on_the_results": {"notes": ["Another structure of this formula, one from Alexandria in space group Pmmm, lies 11 meV per atom above the crystal.", "The relaxed crystal is itself among the listed phases, one built by analogy with a form of Hf₃Ru₄In.", "No lower state came from starting with parallel spins."]}, "run_times": {"relaxation_and_ground_state": ["The learned potential PET-MAD, first guess at the structure, which DFT may not use (8 atoms): 10 s on 4 vCPUs (AMD EPYC).", "r²SCAN single point, 5 runs (8 atoms): from 9 s (64 k-points, spin-polarised) to 17 s (864 k-points) on 4 vCPUs (AMD EPYC), summing to 60 s.", "r²SCAN relaxation (8 atoms, 338 k-points, 5 steps): 19 s on 4 vCPUs (AMD EPYC).", "r²SCAN relaxation (8 atoms, 864 k-points, 4 steps): 10 s on 16 vCPUs (AMD EPYC).", "r²SCAN single point with band energies (8 atoms, 392 k-points, bands at 180 k-points): 11 s on 16 vCPUs (AMD EPYC).", "r²SCAN single point with density of states (8 atoms, 196 k-points, 1,568-point k-mesh for the density of states): 18 s on 4 vCPUs (AMD EPYC).", "r²SCAN+SOC single point with density of states (8 atoms, 196 k-points, 1,568-point k-mesh for the density of states): 20 s on 16 vCPUs (AMD EPYC).", "Together these used 18 vCPU-minutes."]}}